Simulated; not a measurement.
{"formula": "LaYO2Se", "space_group": "P2_1/m", "property": "band gap", "method": {"name": "HSE06, without phonons or spin–orbit coupling, but for the values that name the coupling", "program": "dft", "known_error": "In our tests on 150 semiconductors to which it gave 1 to 4 eV, HSE06 missed the measured gap by 0.3 eV on average, and was up to about 1 eV too narrow in ionic ones."}, "notes": ["HSE06's band edges were sought on its k-mesh, at points where the ground state's bands lie at or near their edges, and where its own levels pointed to a narrower gap. So a place that symmetry doesn't fix is usually taken from those bands, and is only rough.", "Coordinates of k are in the reciprocal axes of the conventional cell."], "structure": {"cell": {"a": 6.674, "b": 4.107, "c": 7.815, "beta": 108.38}, "sites": [["La", "2e", 0.1919, 0.25, 0.4282], ["Y", "2e", 0.1709, 0.25, 0.9204], ["O", "2e", 0.9855, 0.25, 0.6299], ["O", "2e", 0.9853, 0.25, 0.1117], ["Se", "2e", 0.549, 0.25, 0.2466]], "relaxed_in": "r²SCAN", "starting_structure": "a calculated one from the Alexandria database"}, "values": {"band_gap_eV": 3.4, "gap_type": "indirect", "valence_top_at": "zone-boundary point k = (0.5, 0, −0.5)", "conduction_bottom_at": "near k = (0.5, 0.42, −0.5)", "least_direct_gap_eV": 3.76, "least_direct_gap_at": "near k = (0.46, 0, −0.07)", "band_gap_with_spin_orbit_eV": 3.38}, "ground_state": {"method": "r²SCAN", "program": "dft", "energy_above_hull_meV_per_atom": 16, "band_gap_eV": 2.88, "magnetic_order": "none"}, "notes_on_the_results": {"notes": ["The gap with spin–orbit coupling is HSE06's, less the 0.02 eV that the coupling takes from the gap in r²SCAN on this structure."]}, "run_times": {"this_property": ["HSE06 single point with band energies (10 atoms, 50 k-points, bands at 8 k-points): 27 s on 16 vCPUs (AMD EPYC).", "r²SCAN+SOC single point with band energies (10 atoms, 50 k-points, with a search for the band edges over many further k-points): 14 s on 16 vCPUs (AMD EPYC).", "Together these used 11 vCPU-minutes.", "Of these, the runs added for a study of the band edges with spin–orbit coupling (methods run: r²SCAN+SOC) used 3.7 vCPU-minutes.", "A calculation may also rest on runs that weren't added for it."]}}